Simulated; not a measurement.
{"series": "Guests in place of N at the (10-12) twin boundary of TaN (WC type)", "what_changes": "the guest", "about": "These values are gathered from the members' own records, and the series may have further members that aren't given here. A pair of members is compared in the methods that have both. The methods disagree on it if two put it in opposite orders, each by more than any stated margin, and it's otherwise too close to tell if one is within that margin. Signs are counted likewise. A percentage is null where the mean size is within the margin. Agreement between methods doesn't show that they're right.", "quantities": [{"quantity": "segregation energy, in eV: the guest's lowest form at the boundary less its lowest in the bulk, so negative where it's bound", "methods_and_checks": [{"for": ["O in place of N"], "about": "r²SCAN relaxations, from a learned potential's search, with the other methods as single points on those structures, scaled to their own lattices. They're at 0 K, with one guest in a small periodic cell. A guest is kept to its named sort of site, in the bulk too, though it may prefer another. In our tests on 6 cases in conducting compounds, twice the area moved the lowest segregation energy by 0.03 eV on average (3% of the mean size, and at most 0.05 eV), and the change in the work of separation by 0.02 eV on average (2% of the mean size, and at most 0.03 eV). Harder searches on other potentials found a form over 0.05 eV lower, in the bulk or at the boundary, in 1 of 20 random cases, and on the faces in 1 of 20. The wider cells were of NiAl, RuAl and TiN, the searches were in those, ZrN and TaN, and neither had a silicide or an antisite. Too few measurements could be compared to pass or fail our segregation energies in conducting compounds. Against the only one, a loosely measured free energy in NiAl, r²SCAN bound the guest too strongly, by 438% of the measured size."}, {"for": ["Cl in place of N"], "about": "r²SCAN relaxations, from a learned potential's search, with the other methods as single points on those structures, scaled to their own lattices. They're at 0 K, with one guest in a small periodic cell. A guest is kept to its named sort of site, in the bulk too, though it may prefer another. In our tests on 6 cases in conducting compounds, twice the area moved the lowest segregation energy by 0.03 eV on average (3% of the mean size, and at most 0.05 eV), and the change in the work of separation by 0.02 eV on average (2% of the mean size, and at most 0.03 eV). Harder searches on other potentials found a form over 0.05 eV lower, in the bulk or at the boundary, in 1 of 20 random cases, and on the faces in 1 of 20. The wider cells were of NiAl, RuAl and TiN, the searches were in those, ZrN and TaN, and neither had a silicide or an antisite. The perfect crystal's energy, from which a segregation energy counts, is corrected to a cell of 432 sites, by r²SCAN's change there, in every method. Too few measurements could be compared to pass or fail our segregation energies in conducting compounds. Against the only one, a loosely measured free energy in NiAl, r²SCAN bound the guest too strongly, by 438% of the measured size."}], "members": [{"member": "O in place of N", "r²SCAN": -1.27, "PBEsol": -1.18, "RPBE": -1.2}, {"member": "Cl in place of N", "r²SCAN": -2.67, "PBEsol": -2.36, "RPBE": -2.39}], "agreement": {"margin": 0.05, "all methods": {"on_each_member's_sign": {"agree": 2, "disagree": 0}, "on_each_pair's_order": {"agree": 1, "disagree": 0}}, "PBEsol against r²SCAN": {"on_each_member's_sign": {"agree": 2, "disagree": 0}, "on_each_pair's_order": {"agree": 1, "disagree": 0}, "mean_difference": 0.2, "mean_absolute_difference_as_percent_of_the_mean_size": 10.2, "mean_absolute_difference_in_changes_between_members_as_percent_of_their_mean_size": 15.7}, "RPBE against r²SCAN": {"on_each_member's_sign": {"agree": 2, "disagree": 0}, "on_each_pair's_order": {"agree": 1, "disagree": 0}, "mean_difference": 0.175, "mean_absolute_difference_as_percent_of_the_mean_size": 8.9, "mean_absolute_difference_in_changes_between_members_as_percent_of_their_mean_size": 15.0}}}, {"quantity": "change in the ideal work of separation, in eV for each guest, when the boundary is parted into two free faces, with the guest in its lowest form on or just under either face", "methods_and_checks": ["r²SCAN relaxations, from a learned potential's search, with the other methods as single points on those structures, scaled to their own lattices. They're at 0 K, with one guest in a small periodic cell. A guest is kept to its named sort of site, in the bulk too, though it may prefer another. In our tests on 6 cases in conducting compounds, twice the area moved the lowest segregation energy by 0.03 eV on average (3% of the mean size, and at most 0.05 eV), and the change in the work of separation by 0.02 eV on average (2% of the mean size, and at most 0.03 eV). Harder searches on other potentials found a form over 0.05 eV lower, in the bulk or at the boundary, in 1 of 20 random cases, and on the faces in 1 of 20. The wider cells were of NiAl, RuAl and TiN, the searches were in those, ZrN and TaN, and neither had a silicide or an antisite. Too few measurements could be compared to pass or fail our changes to cohesion in conducting compounds. r²SCAN had the right sign for 0 of 2 guests that mechanical tests find to strengthen NiAl's boundaries, or for 2 of 2 with the guest left where the cut finds it. No other compound was checked."], "members": [{"member": "O in place of N", "note": "In r²SCAN, PBEsol and RPBE, on the faces, the cell without the guest is magnetic, and the guest can change its moments.", "r²SCAN": -1.36, "PBEsol": -1.37, "RPBE": -1.46}, {"member": "Cl in place of N", "note": "In r²SCAN, PBEsol and RPBE, on the faces, the cell without the guest is magnetic, and the guest can change its moments.", "r²SCAN": -4.22, "PBEsol": -4.09, "RPBE": -4.2}], "agreement": {"margin": 0.05, "all methods": {"on_each_member's_sign": {"agree": 2, "disagree": 0}, "on_each_pair's_order": {"agree": 1, "disagree": 0}}, "PBEsol against r²SCAN": {"on_each_member's_sign": {"agree": 2, "disagree": 0}, "on_each_pair's_order": {"agree": 1, "disagree": 0}, "mean_difference": 0.06, "mean_absolute_difference_as_percent_of_the_mean_size": 2.5, "mean_absolute_difference_in_changes_between_members_as_percent_of_their_mean_size": 4.9}, "RPBE against r²SCAN": {"on_each_member's_sign": {"agree": 2, "disagree": 0}, "on_each_pair's_order": {"agree": 1, "disagree": 0}, "mean_difference": -0.04, "mean_absolute_difference_as_percent_of_the_mean_size": 2.2, "mean_absolute_difference_in_changes_between_members_as_percent_of_their_mean_size": 4.2}}}]}